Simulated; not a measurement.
{"formula": "MgV2O4", "space_group": "I4_1/a", "property": "core-level shift in X-ray photoemission", "of": {"line": "V 2p", "reference": "vanadium, in space group 229"}, "method": {"name": "r²SCAN without a U or spin–orbit coupling, with a core electron lifted to the lowest empty level on one atom in a supercell of 56 atoms, and the valence electrons relaxed (ΔSCF). Our own script subtracts the reference crystal's result", "program": "VASP 6.6.1, with our DFT code and pydefect 0.10.1 for a charged supercell's images", "known_error": "Our only tests on magnets were ten lines of Fe, Co, Ni, NiO, Co₃Sn₂S₂, CuBi₂O₄ and VN (to which r²SCAN gives moments), of which divalent Cu's lay 1.9 eV below the measured one with the electron lifted as here, and the others from 0.7 below to 0.4 above, while in ionic oxides without moments most lines were about 1 eV too high."}, "notes": ["Counted from the valence band's top, as the known error's measurements of such crystals are too, a shift tells as much of that top as of the atom's charge. Counted from the Fermi level, as most spectra are, the line would lie higher by up to that top's real distance from the conduction band. The top is r²SCAN's, whose error differs between kinds of state, so a small shift between two crystals with unlike tops may be the functional's.", "A positive shift is a higher binding energy than the reference's. The initial-state part is from the level's depth in the ground state, and the screening part is positive where the hole is screened less well than in the reference. Satellites, vibrations and surfaces are left out.", "The reference was calculated at its measured structure.", "The remaining notes are on the crystal's structure and ground state.", "In our tests on oxides, the gap in r²SCAN with a U missed measured ones by 0.5 eV on average, and was about as often too wide as too narrow.", "r²SCAN+U can choose the wrong magnetic order, or give one to a crystal that really has none.", "With a U, an order of the d orbitals can distort a crystal far more than it really does."], "structure": {"origin_choice": 2, "cell": {"a": 5.991, "c": 8.342}, "sites": [["Mg", "4a", 0, 0.25, 0.125], ["V", "8d", 0, 0, 0.5], ["O", "16f", 0.0083, 0.0189, 0.7396]], "relaxed_in": "r²SCAN+U (U = 1 eV on V)", "starting_structure": "a measured one from the Crystallography Open Database"}, "values": {"binding_energy_from_the_valence_band_top_eV": 512.25, "binding_energy_shift_eV": null, "initial_state_part_eV": null, "screening_part_eV": -0.25, "counted_from": "the valence band's top", "reference_counted_from": "the Fermi level"}, "ground_state": {"method": "r²SCAN+U", "program": "our DFT code", "energy_above_hull_meV_per_atom": 0, "magnetic_order": "antiferromagnetic"}, "notes_on_the_results": {"notes": ["The spins were started in the crystal's antiferromagnetic order, but without its U. The reference, vanadium, is calculated with no moments allowed, so any shift includes what the moments themselves do. Any shift or part of it that depends much on that choice is left out. The binding energy depends on it by as many eV as the shift does. The calculated moment on V, if it is real, would split the line into a multiplet. That is left out, since the level is averaged over both spins, so a spectrum's tallest peak may lie elsewhere. The hole changes its atom's valence moment from 1.5 to 2.4 μB. A real line then has satellites, and this is the energy of its best screened part.", "In r²SCAN, whose gaps are usually too narrow, the hole pulls an empty level down to the valence band, and electrons fall into it. That makes the energy less sure than usual. With the core electron taken out, the supercell's charge then spreads through that band, and a point charge's correction for its periodic images doesn't apply. So the energy is a neutral supercell's, in which the core electron stays, and which has no such correction. That stands for photoemission with the lowered level filled, since taking an electron from the valence band's top, far from the hole, costs nothing on this scale. If a real hole pulls such a level down too, its line has satellites, and this is the energy of its best screened part.", "The level's depth is from the crystal's own cell, and the screening part from two runs of the supercell with the same settings, with the hole and without. There the hole's atom is a species of its own, and the others may have softer PAW files. The neutral supercell was run beside a charged one, and is taken since its energy is lower than that one's with the correction. Its valence band's top is placed by a further run of the crystal's own cell, with the other atoms' PAW files.", "The remaining notes are on the crystal's structure and ground state.", "The crystal's relaxation began in space group Fd-3m with 14 atoms in the primitive cell, and didn't keep that symmetry."]}, "run_times": {"this_property": ["Our DFT code, PBEsol+U DFPT permittivity and Born charges with their ground state (28 atoms, 108 k-points, 144-point k-mesh for the field's response in a reduced basis, spin-polarised): 6.4 min on 32 vCPUs (AMD EPYC).", "pydefect, image-charge correction: 2 s on 4 vCPUs (AMD EPYC).", "Its runs, timed or not, include those on its reference."]}}